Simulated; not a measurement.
{"formula": "KLiCe2Se4", "space_group": "Cmcm", "property": "magnetic ground state among collinear orders", "method": {"name": "r²SCAN+rVV10", "program": "dft", "known_error": "On compounds of Ce, Yb and the actinides in our tests, it told rightly whether a magnet has a net moment or is an antiferromagnet in 29 of 41, and gave moments to 30 of 43 that have no magnetic order. Its competing phases and elements may have used any of our builds. Put on one zero, their energies agreed within 0.13 meV per atom in nine of ten, but about one magnetic run in fifty ended in another state."}, "notes": ["The moments are spins alone, and a site's is that within a sphere whose radius is about 0.4 of its atom's shortest bond.", "r²SCAN leaves the 4f electron of trivalent Ce at the Fermi level, which can make an insulator a metal. A partly filled 4f shell has several states in r²SCAN, and a calculation can end in one that is up to 0.1 eV per atom above the lowest.", "Beside the open 4f shell of trivalent Ce, Eu or Yb, the gap in r²SCAN+rVV10 usually opens at the 4f levels, and was 4 to 8 times too narrow in our tests on five oxides.", "The moment on Ce is the spin alone, without the orbital moment, which opposes the spin and is usually larger."], "caution": "Some of these results are doubtful; see the notes after them.", "structure": {"cell": {"a": 4.328, "b": 14.267, "c": 14.815}, "sites": [["K", "4c", 0, 0.1088, 0.25], ["Li", "4c", 0, 0.8387, 0.25], ["Ce", "8f", 0, 0.3661, 0.0615], ["Se", "4a", 0, 0, 0], ["Se", "4c", 0, 0.4316, 0.25], ["Se", "8f", 0, 0.2648, 0.6128]], "relaxed_in": "r²SCAN+rVV10", "starting_structure": "a calculated one from the Alexandria database"}, "values": {"magnetic_order": "antiferromagnetic", "kind_of_order_is_decided_in_this_method": true, "net_moment_μB_per_formula_unit": 0.0, "site_moments_μB": {"Ce": [1.01, -1.01]}, "list_of_orders": [{"order": "the ground state's order (spins opposed in all of the Ce–Ce pairs at 4.23 Å, none at 4.29 Å, all at 4.35 Å, all at 5.59 Å and all at 6.03 Å)", "energy_meV_per_magnetic_atom": -1.5}, {"order": "spins opposed in half of the Ce–Ce pairs at 4.23 Å, none at 4.29 Å, half at 4.35 Å, half at 5.59 Å and half at 6.03 Å", "energy_meV_per_magnetic_atom": -1.0}, {"order": "spins opposed in none of the Ce–Ce pairs at 4.23 Å, all at 4.29 Å, half at 4.35 Å, all at 5.59 Å and all at 6.03 Å", "energy_meV_per_magnetic_atom": -1.0}, {"order": "spins opposed in none of the Ce–Ce pairs at 4.23 Å, none at 4.29 Å, all at 4.35 Å, all at 5.59 Å and none at 6.03 Å", "energy_meV_per_magnetic_atom": -0.8}, {"order": "parallel spins", "energy_meV_per_magnetic_atom": 0}]}, "ground_state": {"method": "r²SCAN+rVV10", "program": "dft", "energy_above_hull_meV_per_atom": 8}, "notes_on_the_results": {"notes": ["By their coarse meshes of k-points, the list's energies can be several meV off.", "Spins are opposed in all of the Ce–Ce pairs at 4.23 Å and in none at 4.33 Å. The spins form alternating (001) layers, 1.8 to 5.6 Å apart. The pairs that Se bridges at over 140° are Ce–Se–Ce at 5.58 Å (143°) and 6.05 Å (180°), all opposed.", "This is the lowest state found from 14 collinear starts. The list's distances and energies, per Ce, are from rougher runs with fewer k-points, on the structure relaxed from parallel spins. With the two compared states relaxed and with the full k-points, this state lies 1.1 meV per Ce below parallel spins. The list leaves out further states, from −0.6 up."]}}